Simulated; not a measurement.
{"formula": "La2W3Si4", "space_group": "P2_1/c", "property": "optical response and colour of a metal", "method": {"name": "r²SCAN", "program": "dft", "known_error": "In our tests on 21 metals, its reflectance near 633 nm missed the measured one by 4 percentage points in the median, but by 19 to 28 in copper, TiN and AuAl₂, and in an earlier test by 38 in VN."}, "notes": ["The spectrum is that of independent particles, without local fields or spin–orbit coupling. The free electrons' damping isn't calculated, but taken as 0.1 eV. The transitions between bands are smeared by 0.1 eV, and their lifetimes, which would smooth peaks and dips, are left out.", "A reflectance is a flat surface's at normal incidence, and the colour is that of its mirror reflection in daylight. They and ε are means over polarisations. The film is free-standing and has that mean ε, and the sunlight is AM1.5G. The sphere is far smaller than the wavelength, and a value for a range is a mean over photon energy.", "r²SCAN misplaces the f levels of La, so the transitions from or to them are unreliable.", "The lowest plasmon is taken as the first energy at which ε₁ rises through zero with an ε₂ under 2, or under 5 if that zero is sharp. The strongest peak of energy loss can lie far higher. Over 8 eV ε₁ often grazes zero, so the plasmon can be many eV wide, and another zero could have counted. Its energy hasn't been tested against measurement."], "values": {"unscreened_plasma_energy_of_free_electrons_eV": 2.27, "least_unscreened_plasma_energy_over_polarisations_eV": 1.65, "polarisation_of_plasmon_and_onset": "in the direction in which the crystal conducts best", "lowest_plasmon_eV": 16.44, "interband_onset_eV": null, "reflectance_percent": {"450 nm": 48, "550 nm": 47, "633 nm": 49, "650 nm": 50}, "permittivity_at_633_nm": {"ε1": 5.9, "ε2": 19}, "interband_ε2": {"0.5 eV": 69, "0.75 eV": 41, "1 eV": 34, "1.25 eV": 27, "1.5 eV": 22, "2 eV": 19, "3 eV": 17, "5 eV": 11}, "colour_CIELAB": {"L*": 75, "a*": 0, "b*": 0, "C*": 1}, "sunlight_absorbed_by_an_opaque_piece_percent": 47, "daylight_through_a_10_nm_film_percent": 24, "width_of_hyperbolic_range_eV": 0.0, "absorption_of_a_small_sphere_in_water_um2_per_um3": {"400 to 700 nm": 12, "700 to 1350 nm": 5.1}, "mean_interband_ε2_from_800_to_2500_nm": 35}, "structure": {"cell": {"a": 6.997, "b": 7.051, "c": 6.986, "beta": 109.2}, "sites": [["La", "4e", 0.3169, 0.1649, 0.4416], ["W", "2a", 0, 0, 0], ["W", "4e", 0.2365, 0.6574, 0.2486], ["Si", "4e", 0.0074, 0.6341, 0.8734], ["Si", "4e", 0.3965, 0.5539, 0.6214]], "relaxed_in": "r²SCAN", "starting_structure": "a guess, made by putting other elements into a known structure and scaling its cell"}, "ground_state": {"method": "r²SCAN", "program": "dft", "energy_above_hull_meV_per_atom": 143, "magnetic_order": "none"}, "notes_on_the_results": {"notes": ["The free electrons' plasma energy is 2.27 eV (2.7 at 7° from c, 2.4 along b and 1.7 nearly perpendicular to the bc plane). The plasmon is given for light polarised in the direction in which the crystal conducts best. That polarisation's ε₁ first rises through zero at 0.28 eV, but with an ε₂ of 129 that is too damped to count as a plasmon. The lowest zero that is sharp, or has little loss, is the plasmon at 16.44 eV.", "For light polarised in the direction in which the crystal conducts best, the ε₂ of the transitions between bands is already over 1 at 0.3 eV, the lowest energy that is looked at, so no onset is given. A clear window, in which it stays under 1 just above the plasmon, is looked for only where the plasmon lies under 5 eV.", "At 633 nm, depending on the polarisation, the reflectance runs from 48 to 51%, a contrast of 2 points by the unrounded values.", "The absorption of a small sphere of it in water has no strong, clear peak between 0.5 and 5 eV, but rises to 44 μm² per μm³ by 5 eV. The sphere's plasmon needs ε₁ near −3.5 and a small ε₂.", "From 0.3 eV, the lowest energy that is looked at, to 1.38 eV, ε₁ is negative for one polarisation and positive for another, and that is the widest of several such stretches. But to count as hyperbolic it has to be larger in size than ε₂ in both, and no such range is 0.05 eV wide. Within that stretch it comes nearest at 0.64 eV, where ε is −16 + 61i nearly perpendicular to the ab plane and 21 + 45i at 7° from a."]}, "run_times": {"this_property": ["r²SCAN single point with independent-particle optics (18 atoms, 192 k-points, 96-point k-mesh for the optics, 255 bands, k·p interpolation between the k-points): 1.9 min on 16 vCPUs (Intel Xeon)."]}}